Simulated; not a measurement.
{"series": "Ions by the loss of Me-amd from MMe2(Me-amd), in the gas", "what_changes": "the central atom, M", "about": "These values are gathered from the members' own records, and the series may have further members that aren't given here. A pair of members is compared in the methods that have both. The methods disagree on it if two put it in opposite orders, each by more than any stated margin, and it's otherwise too close to tell if one is within that margin. Signs are counted likewise. A percentage is null where the mean size is within the margin. Agreement between methods doesn't show that they're right.", "quantities": [{"quantity": "the threshold at 0 K of dissociative attachment, with the electron on what is lost, in eV", "methods_and_checks": ["A threshold is the least energy that an electron has to bring for the parts at rest, with no barrier or resonance calculated, and a negative one means that the step gives out energy. Single points in PySCF, in a triple-zeta basis with diffuse functions (quadruple zeta for CCSD(T)), on ωB97X-D3(BJ) structures, with a shared spin–orbit shift and, unless the value is vertical, zero-point energy. A member may never have been made. Each ion has the lowest form that any start reached. Other isomers weren't searched for, and may lie lower. Thresholds of attachment aren't checked against measurements."], "members": [{"member": "e⁻ + BMe2(Me-amd) → BMe2 + Me-amd⁻", "ωB97M-V": 3.47, "PBE0-D3(BJ)": 3.45, "r²SCAN-D4": 3.19, "B2GP-PLYP-D3(BJ)": 3.4, "CCSD(T)": 3.41}, {"member": "e⁻ + AlMe2(Me-amd) → AlMe2 + Me-amd⁻", "ωB97M-V": 3.52, "PBE0-D3(BJ)": 3.38, "r²SCAN-D4": 3.31, "B2GP-PLYP-D3(BJ)": 3.47, "CCSD(T)": 3.45}, {"member": "e⁻ + GaMe2(Me-amd) → GaMe2 + Me-amd⁻", "ωB97M-V": 2.46, "PBE0-D3(BJ)": 2.47, "r²SCAN-D4": 2.39, "B2GP-PLYP-D3(BJ)": 2.58}, {"member": "e⁻ + InMe2(Me-amd) → InMe2 + Me-amd⁻", "ωB97M-V": 1.96, "PBE0-D3(BJ)": 1.91, "r²SCAN-D4": 1.83, "B2GP-PLYP-D3(BJ)": 2.01}], "agreement": {"margin": 0.05, "all methods": {"on_each_member's_sign": {"agree": 4, "disagree": 0}, "on_each_pair's_order": {"agree": 5, "disagree": 1}}, "PBE0-D3(BJ) against ωB97M-V": {"on_each_member's_sign": {"agree": 4, "disagree": 0}, "on_each_pair's_order": {"agree": 5, "disagree": 0, "too_close_to_tell": 1}, "mean_difference": -0.05, "mean_absolute_difference_as_percent_of_the_mean_size": 1.9, "mean_absolute_difference_in_changes_between_members_as_percent_of_their_mean_size": 8.4}, "r²SCAN-D4 against ωB97M-V": {"on_each_member's_sign": {"agree": 4, "disagree": 0}, "on_each_pair's_order": {"agree": 5, "disagree": 0, "too_close_to_tell": 1}, "mean_difference": -0.172, "mean_absolute_difference_as_percent_of_the_mean_size": 6.0, "mean_absolute_difference_in_changes_between_members_as_percent_of_their_mean_size": 12.5}, "B2GP-PLYP-D3(BJ) against ωB97M-V": {"on_each_member's_sign": {"agree": 4, "disagree": 0}, "on_each_pair's_order": {"agree": 5, "disagree": 0, "too_close_to_tell": 1}, "mean_difference": 0.0125, "mean_absolute_difference_as_percent_of_the_mean_size": 2.5, "mean_absolute_difference_in_changes_between_members_as_percent_of_their_mean_size": 11.8}, "CCSD(T) against ωB97M-V": {"on_each_member's_sign": {"agree": 2, "disagree": 0}, "on_each_pair's_order": {"agree": 0, "disagree": 0, "too_close_to_tell": 1}, "mean_difference": -0.065, "mean_absolute_difference_as_percent_of_the_mean_size": 1.9, "mean_absolute_difference_in_changes_between_members_as_percent_of_their_mean_size": null}}}, {"quantity": "the threshold at 0 K of dissociative ionisation, in eV", "methods_and_checks": ["A threshold is the least energy that an electron has to bring for the parts at rest, with no barrier or resonance calculated, and a negative one means that the step gives out energy. Single points in PySCF, in a triple-zeta basis with diffuse functions (quadruple zeta for CCSD(T)), on ωB97X-D3(BJ) structures, with a shared spin–orbit shift and, unless the value is vertical, zero-point energy. A member may never have been made. Each ion has the lowest form that any start reached. Other isomers weren't searched for, and may lie lower. The check that follows covers only the members that are marked as within it. On 16 measured thresholds of dissociative ionisation (of halomethanes, three hydrides and three carbonyls), ωB97M-V is off by a mean of 0.25 eV (2.1%), which passes the limit of 3% that was set beforehand, as do its trends."], "members": [{"member": "e⁻ + BMe2(Me-amd) → BMe2⁺ + Me-amd + 2 e⁻", "ωB97M-V": 11.02, "PBE0-D3(BJ)": 11.1, "r²SCAN-D4": 10.87, "B2GP-PLYP-D3(BJ)": 11.17, "CCSD(T)": 11.23}, {"member": "e⁻ + AlMe2(Me-amd) → AlMe2⁺ + Me-amd + 2 e⁻", "ωB97M-V": 11.2, "PBE0-D3(BJ)": 11.15, "r²SCAN-D4": 11.14, "B2GP-PLYP-D3(BJ)": 11.35, "CCSD(T)": 11.37}, {"member": "e⁻ + GaMe2(Me-amd) → GaMe2⁺ + Me-amd + 2 e⁻", "ωB97M-V": 10.03, "PBE0-D3(BJ)": 9.95, "r²SCAN-D4": 9.96, "B2GP-PLYP-D3(BJ)": 10.23}, {"member": "e⁻ + InMe2(Me-amd) → InMe2⁺ + Me-amd + 2 e⁻", "ωB97M-V": 9.46, "PBE0-D3(BJ)": 9.29, "r²SCAN-D4": 9.29, "B2GP-PLYP-D3(BJ)": 9.57}], "agreement": {"margin": 0.05, "all methods": {"on_each_member's_sign": {"agree": 4, "disagree": 0}, "on_each_pair's_order": {"agree": 5, "disagree": 0, "too_close_to_tell": 1}}, "PBE0-D3(BJ) against ωB97M-V": {"on_each_member's_sign": {"agree": 4, "disagree": 0}, "on_each_pair's_order": {"agree": 5, "disagree": 0, "too_close_to_tell": 1}, "mean_difference": -0.055, "mean_absolute_difference_as_percent_of_the_mean_size": 0.9, "mean_absolute_difference_in_changes_between_members_as_percent_of_their_mean_size": 12.6}, "r²SCAN-D4 against ωB97M-V": {"on_each_member's_sign": {"agree": 4, "disagree": 0}, "on_each_pair's_order": {"agree": 6, "disagree": 0}, "mean_difference": -0.112, "mean_absolute_difference_as_percent_of_the_mean_size": 1.1, "mean_absolute_difference_in_changes_between_members_as_percent_of_their_mean_size": 6.6}, "B2GP-PLYP-D3(BJ) against ωB97M-V": {"on_each_member's_sign": {"agree": 4, "disagree": 0}, "on_each_pair's_order": {"agree": 6, "disagree": 0}, "mean_difference": 0.153, "mean_absolute_difference_as_percent_of_the_mean_size": 1.5, "mean_absolute_difference_in_changes_between_members_as_percent_of_their_mean_size": 4.3}, "CCSD(T) against ωB97M-V": {"on_each_member's_sign": {"agree": 2, "disagree": 0}, "on_each_pair's_order": {"agree": 1, "disagree": 0}, "mean_difference": 0.19, "mean_absolute_difference_as_percent_of_the_mean_size": 1.7, "mean_absolute_difference_in_changes_between_members_as_percent_of_their_mean_size": 22.2}}}, {"quantity": "the threshold at 0 K of dissociative attachment, with the electron on what remains, in eV", "methods_and_checks": ["A threshold is the least energy that an electron has to bring for the parts at rest, with no barrier or resonance calculated, and a negative one means that the step gives out energy. Single points in PySCF, in a triple-zeta basis with diffuse functions (quadruple zeta for CCSD(T)), on ωB97X-D3(BJ) structures, with a shared spin–orbit shift and, unless the value is vertical, zero-point energy. A member may never have been made. Each ion has the lowest form that any start reached. Other isomers weren't searched for, and may lie lower. Thresholds of attachment aren't checked against measurements."], "members": [{"member": "e⁻ + BMe2(Me-amd) → BMe2⁻ + Me-amd", "ωB97M-V": 5.1, "PBE0-D3(BJ)": 5.14, "r²SCAN-D4": 4.91, "B2GP-PLYP-D3(BJ)": 5.22, "CCSD(T)": 5.0}, {"member": "e⁻ + AlMe2(Me-amd) → AlMe2⁻ + Me-amd", "ωB97M-V": 4.28, "PBE0-D3(BJ)": 4.18, "r²SCAN-D4": 4.16, "B2GP-PLYP-D3(BJ)": 4.44, "CCSD(T)": 4.22}, {"member": "e⁻ + GaMe2(Me-amd) → GaMe2⁻ + Me-amd", "ωB97M-V": 3.17, "PBE0-D3(BJ)": 3.15, "r²SCAN-D4": 3.07, "B2GP-PLYP-D3(BJ)": 3.42}, {"member": "e⁻ + InMe2(Me-amd) → InMe2⁻ + Me-amd", "ωB97M-V": 2.41, "PBE0-D3(BJ)": 2.32, "r²SCAN-D4": 2.22, "B2GP-PLYP-D3(BJ)": 2.55}], "agreement": {"margin": 0.05, "all methods": {"on_each_member's_sign": {"agree": 4, "disagree": 0}, "on_each_pair's_order": {"agree": 6, "disagree": 0}}, "PBE0-D3(BJ) against ωB97M-V": {"on_each_member's_sign": {"agree": 4, "disagree": 0}, "on_each_pair's_order": {"agree": 6, "disagree": 0}, "mean_difference": -0.0425, "mean_absolute_difference_as_percent_of_the_mean_size": 1.7, "mean_absolute_difference_in_changes_between_members_as_percent_of_their_mean_size": 5.3}, "r²SCAN-D4 against ωB97M-V": {"on_each_member's_sign": {"agree": 4, "disagree": 0}, "on_each_pair's_order": {"agree": 6, "disagree": 0}, "mean_difference": -0.15, "mean_absolute_difference_as_percent_of_the_mean_size": 4.0, "mean_absolute_difference_in_changes_between_members_as_percent_of_their_mean_size": 3.7}, "B2GP-PLYP-D3(BJ) against ωB97M-V": {"on_each_member's_sign": {"agree": 4, "disagree": 0}, "on_each_pair's_order": {"agree": 6, "disagree": 0}, "mean_difference": 0.167, "mean_absolute_difference_as_percent_of_the_mean_size": 4.5, "mean_absolute_difference_in_changes_between_members_as_percent_of_their_mean_size": 4.5}, "CCSD(T) against ωB97M-V": {"on_each_member's_sign": {"agree": 2, "disagree": 0}, "on_each_pair's_order": {"agree": 1, "disagree": 0}, "mean_difference": -0.08, "mean_absolute_difference_as_percent_of_the_mean_size": 1.7, "mean_absolute_difference_in_changes_between_members_as_percent_of_their_mean_size": 4.9}}}]}